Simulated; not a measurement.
{"formula": "Ba2MgB6O12", "space_group": "R-3", "property": "point defect", "of": {"defect": "F on O's site", "site": ["O", "18f", 0.005, 0.7674, 0.0794]}, "method": {"name": "HSE06 supercell at one k-point, with the atoms held where r²SCAN left them after a search in PBEsol, and corrected for its size", "program": "VASP 6.6.1, with our DFT code for the band gap and the permittivities, and pydefect 0.10.1 for the correction"}, "notes": ["Charges from +1 to −1 were calculated, in a supercell of 84 atoms whose images lie 9.9 Å apart. There, at one mean-value k-point, away from Γ, VASP relaxed eleven defect structures with PBEsol, and then, with r²SCAN, the best at each charge that the defect held. A relaxation stops, often at its first step in the second functional, once it is predicted to gain under 4 meV more in the first or 8 meV in the second, and that gain is counted. One that runs out of steps may have up to 50 meV left. The size correction (after Kumagai and Oba) uses a static permittivity of 6.5 to 7.8 by axis. Of two sites it is on the one that is lowest at a charge of +1, by 1.50 eV in PBEsol. Its other charges were started only there, and on another site its levels may differ.", "Only the nearest neighbours are listed, so longer bonds may be left out.", "The remaining notes are on the crystal's structure and ground state.", "The gap in r²SCAN is typically 20 to 30% too narrow, by our tests."], "caution": "Some of these results are doubtful; see the notes after them.", "structure": {"cell": {"a": 7.079, "c": 16.611}, "sites": [["Ba", "6c", 0, 0, 0.2114], ["Mg", "3a", 0, 0, 0], ["B", "18f", 0.0563, 0.2245, 0.5885], ["O", "18f", 0.005, 0.7674, 0.0794], ["O", "18f", 0.0534, 0.2153, 0.4113]], "relaxed_in": "r²SCAN", "starting_structure": "a measured one from the Crystallography Open Database"}, "values": {"host_band_gap_eV": 7.19, "stable_charges": [1, -1], "transition_levels": [{"charges": "+1/-1", "above_valence_band_eV": 4.99, "below_conduction_band_eV": 2.2}]}, "ground_state": {"method": "r²SCAN", "program": "our DFT code", "energy_above_hull_meV_per_atom": 0, "magnetic_order": "none"}, "notes_on_the_results": {"notes": ["VASP then ran HSE06 on three of the defect's structures and on the perfect cell, with the atoms held. Those are the states that were stable in r²SCAN or might become so, and the hybrid hasn't tested any other charge. The valence-band top is the perfect cell's highest level, moved by r²SCAN's step from its k-point to the true top, and the gap of 7.2 eV is HSE06's by our DFT code.", "As the Fermi level rises through the gap, the defect's charge goes from +1 to −1. (+1/−1) lies 4.99 eV above the valence-band top and 2.20 eV below the conduction-band bottom. It takes more than one electron at once (negative U), and there the charge 0 lies 0.39 eV higher.", "Counting from the valence-band top, the study from r²SCAN's energies, in the same gap, has (+1/−1) at 4.96 eV.", "At a charge of +1, it has 1 B at 1.37 Å, where O had 1 B at 1.32 Å. At a charge of −1, it has 1 B at 1.56 Å, where O had 1 B at 1.32 Å, and lies 0.3 Å off the site, and 2 B atoms have moved 0.7 to 0.8 Å off their sites.", "HSE06 often makes so wide a gap too narrow, by a few tenths of an eV or, in the widest, by over 2 eV, so levels may lie further from one edge or both than is given, and one just inside the true gap may be missed."], "on_the_method": {"known_error": "Twenty donors' levels were 0.13 eV from measured ones on average, but the eight deeper than 0.1 eV were 0.3 off and the worst 1.2."}}, "run_times": {"this_property": ["Our DFT code, r²SCAN single point (21 atoms, 50 k-points): 8 s on 4 vCPUs (AMD EPYC).", "Our DFT code, HSE06 single point with band energies (21 atoms, 3×3×3 k-mesh, bands at 2 k-points): 46 s on 16 vCPUs (AMD EPYC).", "Our DFT code, r²SCAN single point with band energies (21 atoms, 80 k-points, bands at 4 k-points): 15 s on 4 vCPUs (AMD EPYC).", "Our DFT code, r²SCAN DFPT Γ-point phonons, permittivity and Born charges with their ground state (21 atoms, 50 k-points, further k-points of its own for the field's response): 28 s on 16 vCPUs (AMD EPYC).", "pydefect, finite-size charge corrections, 12 runs: 2 to 3 s each on 4 vCPUs, summing to 26 s.", "Its runs, timed or not, include those on the perfect crystal, and the semilocal search for the defect's structures."]}}